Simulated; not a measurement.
{"formula": "Pd4SnTe5", "space_group": "C2/m", "property": "band gap", "method": {"name": "HSE06, without phonons or spin–orbit coupling, but for the values that name the coupling", "program": "dft", "known_error": "In our tests HSE06 closed several narrow gaps, of up to 0.3 eV, and an optical one of 0.75 eV. A zero can also be false where the real crystal has a lower symmetry."}, "notes": ["The calculation keeps the crystal's symmetry, so it could miss a gap that needs orbitals or charges to order, or atoms to pair."], "values": {"band_gap_eV": 0.0, "band_gap_with_spin_orbit_eV": 0.0}, "structure": {"cell": {"a": 17.206, "b": 3.996, "c": 7.462, "beta": 103.93}, "sites": [["Pd", "4i", 0.1642, 0, 0.0961], ["Pd", "4i", 0.4957, 0, 0.753], ["Sn", "2a", 0, 0, 0], ["Te", "2c", 0, 0, 0.5], ["Te", "4i", 0.3364, 0, 0.6703], ["Te", "4i", 0.3433, 0, 0.1436]], "relaxed_in": "r²SCAN+rVV10", "starting_structure": "a calculated one from the Alexandria database"}, "ground_state": {"method": "r²SCAN+rVV10", "program": "dft", "energy_above_hull_meV_per_atom": 100, "band_gap_eV": 0.0, "band_gap_with_spin_orbit_eV": 0.0, "magnetic_order": "none"}, "notes_on_the_results": {"notes": ["When HSE06 is made self-consistent with spin–orbit coupling, there is still no gap."]}, "run_times": {"this_property": ["HSE06 single point with band energies (10 atoms, 80 k-points, bands at 7 k-points): 65 s on 16 vCPUs (Intel Xeon).", "HSE06 single point (10 atoms, 80 k-points): 18 s on 16 vCPUs (AMD EPYC).", "r²SCAN+SOC single point with band energies (10 atoms, 135 k-points, with a search for the band edges over many further k-points): 30 s on 16 vCPUs (Intel Xeon).", "HSE06+SOC single point with band energies (10 atoms, 80 k-points, bands at 1 k-point): 6.7 min on 32 vCPUs (Intel Xeon).", "r²SCAN single point (10 atoms, 36 k-points): 10 s on 4 vCPUs (Intel Xeon).", "r²SCAN single point (10 atoms, 405 k-points): 17 s on 16 vCPUs (Intel Xeon).", "r²SCAN single point with band energies (10 atoms, 200 k-points, bands at 282 k-points): 14 s on 16 vCPUs (Intel Xeon).", "Together these used 4.2 vCPU-hours."]}}